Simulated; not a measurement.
{"kind": "a ferroelectric domain wall's energy and its barrier to moving", "material": "ZrO₂", "phase": "the polar orthorhombic phase (Pca2₁), with its long axis a, its polar and spacer layers of oxygen stacked along b, and its polar axis c. Its non-polar parent is taken as the cubic fluorite", "condition": "a bulk crystal strained across its polar axis, by −3% in both directions, with c relaxed, as in a film", "wall": "180° wall on (010), with the tetragonal pattern reversed and the polar layers in register, which is locally Pbca", "domains": "B is A under the operation (a,b,−c) about a cation's site of the cubic fluorite. The tetragonal pattern is the oxygen columns' alternating shift along a.", "route": "As the wall moves, the threefold oxygens pass through the cations' plane, into the next tetrahedron along c. A layer that is half switched shears towards the monoclinic phase, and isn't counted as a form of this wall.", "method": "Plane-wave PAW DFT at 0 K, with no applied field and no zero-point energy, in our DFT code, whose builds are named with the runs below. The main method is r²SCAN+rVV10, on whose forces the structures were relaxed. The periodic cell has 132 sites and two walls, and is 54 Å long. Its first two vectors are the single domain's, and its third was free, under that domain's own stress, so that the energies are enthalpies. The two domains were joined at a plane and relaxed, from 1 start. The learned potential PET-MAD then relaxed 15 shaken or shifted copies of one wall, and found no other low form that passed our tests, which bar a sheared one. The step is a climbing elastic band of 7 images, on which one wall moves by 4.91 Å to its next like place, everywhere at once. PET-MAD relaxed 4 starting paths, and DFT 1 of them, with steps that the potential proposed. The barrier counts from the wall's own form, and a band can pass a monoclinic layer that lies lower than its images show. For those starts and steps, a rough term for long-range electric fields was added to the potential. All that was done again in r²SCAN and PBEsol, each from its own relaxed crystal. The values in LDA and HSE06 are single points on the main method's structures, stretched to each one's own lattice, which tend to agree better than separate relaxations would. Our DFT code's energies are on a 4×4×1 k-mesh through Γ, where the relaxations had it shifted, at a cutoff of 540 eV (510 in HSE06). Its search for lower electronic states was on for each of those points, which were closed shells, without spin. A real wall moves far more easily, by small nuclei and with the help of heat.", "numerical_checks": "In a few early wurtzites and PbTiO₃, VASP's wall energies and barriers on the same structures lay within 3% of these. In 19 walls a search three times as wide changed no energy by over 0.1%, and lowered no barrier by over 3.4 mJ/m² (7%). In short cells of 17 wurtzites and PbTiO₃ the RPA's wall energies lay 3 to 14% over r²SCAN's, and its barriers within 9%. In AgI, CuI and CuBr its energies were 25 to 290% higher, and its barriers up to 41%. In nine fluorites its energies lay within 3%, but for the Pbca wall's, which were about 10 mJ/m² (35 to 71%) lower, and its barriers were up to 54% higher. In longer cells GaN's values moved by under 1%, and the energy and barrier of PbTiO₃'s 90° wall by 1.5 and 11%.", "series": ["The 180° wall on (010), with the tetragonal pattern reversed and the polar layers in register, which is locally Pbca, moving so that the threefold oxygens pass through the cations' plane, into the next tetrahedron along c, in bulk ZrO₂ that is strained across its polar axis, changing the biaxial strain"], "lab_check": "No measured wall energy, barrier or binding energy was found for HfO₂ or ZrO₂, so these values are unchecked. Of the first twelve 180° walls calculated in Hf₀.₅Zr₀.₅O₂, the main method's lowest is the one that is locally Pbca, which is the one that has been imaged (PMC8814215). That is a weak test, since earlier calculations agree. A preprint's line scans find more La at two of HfO₂'s walls than in the domains (arXiv:2603.15041), and our mark, set beforehand, was that La paired with a vacancy binds by over 0.05 eV at more than half of the walls. It does so at four of the six that were calculated, one of them by only 0.07 eV, and the other two give no binding, since the vacancy hops. That too is weak, as it tests only a sign, and our rule for telling a hop was settled after those runs.", "doubts": ["Some of these results are doubtful; see the notes after them."], "wall_energy_mJ_per_m2": {"r²SCAN+rVV10": -80.9, "r²SCAN": -72.3, "PBEsol": -69.9, "LDA": -74.7, "HSE06": -66.7}, "barrier_to_one_step_mJ_per_m2": {"r²SCAN+rVV10": 138.1, "r²SCAN": 141.0, "PBEsol": 142.1, "LDA": 162.7, "HSE06": 169.3}, "agreement": "The methods agree on the sign of the wall's energy, and span 18% of the largest value. The methods agree on the sign of the barrier, and span 18% of the largest value.", "frame": "The wall lies in the xy plane, with the domain A above it and B below, and a step moves it upwards, so that B grows. From the non-polar parent, A's cations are shifted against its anions towards +x, and B's towards −x, and at a 90° wall both towards +z as well. A row is a line of atoms along x.", "in_r²SCAN+rVV10": {"single_domain": {"lattice_Å": {"a": 5.113, "b": 4.909, "c": 5.19}, "tensile_stress_GPa": {"a": -15.9, "b": -14.5, "c": 0.0}, "change_of_polarisation_as_the_wall_passes_by_Berry_phases_µC_per_cm2": 126.8}, "expansion_across_the_wall_pm": -4, "offset_of_A's_cation_lattice_from_B's_along_x_and_y_pm": [-8, 0], "rows_across_the_wall": {"columns": "element, height above the wall (Å), shift along x (Å) from the middle of its four cations in the cubic parent", "rows": ["O -7.4 0.632", "O -7.4 0.634", "O -4.9 -0.001", "O -4.9 -0.001", "O -2.4 0.653", "O -2.4 0.666", "O 0.0 0.015", "O 0.0 -0.015", "O 2.5 -0.666", "O 2.5 -0.653", "O 4.9 0.002", "O 4.9 0.001", "O 7.4 -0.634", "O 7.4 -0.632"]}, "bonds_and_charges": {"about": "An ion's neighbours are the counter-ions within 1.27 times the mean of its three shortest bonds.", "in_a_domain": {"O": {"least_and_most_Bader_charge": [-1.35, -1.33]}, "Zr": {"ions_by_number_of_neighbours": {"7": 4}, "shortest_mean_longest_bond_Å": [2.007, 2.135, 2.209], "least_and_most_Bader_charge": [2.68, 2.68]}}, "within_2.9_Å_of_the_wall": {"O": {"least_and_most_Bader_charge": [-1.35, -1.33]}, "Zr": {"ions_by_number_of_neighbours": {"7": 4}, "shortest_mean_longest_bond_Å": [2.007, 2.133, 2.205], "least_and_most_Bader_charge": [2.68, 2.68]}}, "the_same_at_the_top_of_the_step": {"Zr": {"ions_by_number_of_neighbours": {"6": 2, "7": 4}, "shortest_mean_longest_bond_Å": [1.981, 2.121, 2.239], "least_and_most_Bader_charge": [2.66, 2.68]}, "O": {"least_and_most_Bader_charge": [-1.35, -1.33]}}}, "step": {"wall's_area_in_the_cell_Å2": 26.5, "images'_energies_meV": [0, 19, 112, 228, -16, 229, 142, 25, 0], "share_of_the_step's_dipole_by_formal_charges": [0.0, 0.04, 0.12, 0.27, 0.5, 0.73, 0.86, 0.96, 1.0], "furthest_move": "O, by 1.17 Å", "order": "The cell's 2 moving rows go partly out of step."}}, "in_r²SCAN": {"lattice_Å": {"a": 5.127, "b": 4.92, "c": 5.202}, "tensile_stress_GPa": {"a": -15.4, "b": -14.4, "c": 0.0}, "change_of_polarisation_as_the_wall_passes_by_Berry_phases_µC_per_cm2": 128.5}, "in_PBEsol": {"lattice_Å": {"a": 5.099, "b": 4.899, "c": 5.18}, "tensile_stress_GPa": {"a": -15.4, "b": -14.0, "c": 0.0}, "change_of_polarisation_as_the_wall_passes_by_Berry_phases_µC_per_cm2": 127.7}, "band_edges": {"about": "On the k-mesh, with the potentials lined up in the middles of the domains.", "r²SCAN+rVV10": {"gap_of_a_single_domain_eV": 4.303, "gap_of_the_cell_with_walls_eV": 4.274, "shifts_of_its_valence_and_conduction_edges_eV": [-0.01, -0.04]}, "HSE06": {"gap_of_a_single_domain_eV": 5.441, "gap_of_the_cell_with_walls_eV": 5.411, "shifts_of_its_valence_and_conduction_edges_eV": [-0.01, -0.04]}}, "structure_in_r²SCAN+rVV10": {"about": "The atoms within 5.5 Å of the plane where the domains were joined, in Å.", "cell": [[5.19, 0.0, 0.0], [0.0, 5.113, 0.0], [0.0, 0.0, 53.911]], "atoms": ["O 1.337 1.321 -4.660", "O 3.932 1.235 -4.660", "O 1.336 3.881 -5.125", "O 3.932 3.789 -5.125", "Zr 0.042 2.725 -3.767", "Zr 2.638 -0.170 -3.767", "O -0.606 1.937 -2.033", "O 1.989 0.619 -2.033", "O -0.594 4.490 -2.850", "O 2.002 3.179 -2.850", "Zr 0.034 0.173 -1.118", "Zr 2.629 2.383 -1.118", "O 1.315 1.342 0.244", "O 3.910 1.214 0.244", "O 1.285 3.771 -0.249", "O 3.880 3.899 -0.249", "Zr -0.029 2.730 1.113", "Zr 2.566 -0.174 1.113", "O 0.598 1.934 2.845", "O 3.193 0.622 2.845", "O 0.611 4.494 2.028", "O 3.206 3.175 2.028", "Zr -0.038 0.169 3.762", "Zr 2.557 2.387 3.762", "O 1.264 1.232 5.120", "O 3.859 1.324 5.120", "O 1.263 3.792 4.655", "O 3.858 3.878 4.654"]}, "notes_on_the_results": {"doubts": ["In r²SCAN: The band passes a form that lies at least 43 meV below both its ends (15% of its height), which the values leave out.", "In PBEsol: The band passes a form that lies at least 32 meV below both its ends (12% of its height), which the values leave out."]}, "run_times": ["r²SCAN+rVV10 relaxation of the unit cell in our DFT code, with starts or steps proposed by the learned potential PET-MAD, and its Berry phases, 2 runs (12 atoms): 42 to 91 s each on 8 vCPUs (AMD EPYC).", "r²SCAN+rVV10 relaxations and elastic bands of a clean wall in our DFT code, with starts or steps proposed by the learned potential PET-MAD and a rough term for long-range fields (132 atoms): 3,105 s on 16 vCPUs (Intel Xeon).", "r²SCAN+rVV10 single points in our DFT code, with a search for lower electronic states (132 atoms): 619 s on 16 vCPUs (AMD EPYC).", "LDA relaxation of the unit cell in our DFT code, with starts or steps proposed by the learned potential PET-MAD, and its Berry phases, 2 runs (12 atoms): 42 to 68 s each on 8 vCPUs (AMD EPYC).", "LDA single points in our DFT code, with a search for lower electronic states (132 atoms): 210 s on 16 vCPUs (AMD EPYC).", "HSE06 relaxation of the unit cell in our DFT code, with starts or steps proposed by the learned potential PET-MAD, 2 runs (12 atoms): 51 to 67 s each on 8 vCPUs (AMD EPYC, Intel Xeon).", "HSE06 single points in our DFT code, with a search for lower electronic states (132 atoms): 91 s on one H200.", "r²SCAN relaxation of the unit cell in our DFT code, with starts or steps proposed by the learned potential PET-MAD, and its Berry phases, 2 runs (12 atoms): 49 to 66 s each on 8 vCPUs (AMD EPYC).", "r²SCAN relaxations and elastic bands of a clean wall in our DFT code, with starts or steps proposed by the learned potential PET-MAD and a rough term for long-range fields (132 atoms): 2,396 s on 16 vCPUs (AMD EPYC).", "r²SCAN single points in our DFT code, with a search for lower electronic states (132 atoms): 1,098 s on 16 vCPUs (AMD EPYC).", "PBEsol relaxation of the unit cell in our DFT code, with starts or steps proposed by the learned potential PET-MAD, and its Berry phases, 2 runs (12 atoms): 51 to 95 s each on 8 vCPUs (AMD EPYC).", "PBEsol relaxations and elastic bands of a clean wall in our DFT code, with starts or steps proposed by the learned potential PET-MAD and a rough term for long-range fields (132 atoms): 2,765 s on 16 vCPUs (AMD EPYC).", "PBEsol single points in our DFT code, with a search for lower electronic states (132 atoms): 192 s on 16 vCPUs (AMD EPYC)."]}